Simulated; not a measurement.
{"formula": "K3ZnFe2F9", "space_group": "C2", "property": "electric field gradients and quadrupole couplings", "method": {"name": "r²SCAN+U (U = 2.5 eV on Fe)", "program": "dft", "known_error": "In our tests on 74 crystals, none a known magnet or with a U, 83 quadrupole couplings lay typically 10% from the measured ones, but small ones can be far off, and in four salts with nearly degenerate d orbitals Fe's Mössbauer splittings were mostly 1.6 to 3 times too large."}, "notes": ["The gradients are for atoms at rest. Vzz is the tensor's principal value of largest size. A coupling is the size of eQVzz/h, for the isotope's tabulated quadrupole moment Q (Stone, IAEA, INDC(NDS)-0833, 2021). A site's number counts its element's sites in the structure's order.", "The gradients are those of the magnetic state, whose order, uneven filling of the orbitals or slight distortion can give a site a gradient or an asymmetry that the structure's symmetry forbids. Where it makes a site's atoms differ, the largest is given. An NQR line leaves out the hyperfine field of that order, which would split it.", "The remaining notes are on the crystal's structure and ground state.", "In our tests on five chlorides and bromides, the gap in r²SCAN with a U was up to 1.5 eV too narrow. We have tested no fluoride, whose gap may be several eV too narrow.", "r²SCAN+U can choose the wrong magnetic order, or give one to a crystal that really has none.", "With a U, an order of the d orbitals can distort a crystal far more than it really does."], "caution": "Some of these results are doubtful; see the notes after them.", "structure": {"cell": {"a": 10.074, "b": 5.77, "c": 7.099, "beta": 90.69}, "sites": [["K", "2a", 0, 0, 0], ["K", "4c", 0.1658, 0.5078, 0.3346], ["Zn", "2b", 0, 0.0081, 0.5], ["Fe", "4c", 0.1673, 0.503, 0.8312], ["F", "2a", 0, 0.4954, 0], ["F", "4c", 0.084, 0.7661, 0.6656], ["F", "4c", 0.0854, 0.2629, 0.6616], ["F", "4c", 0.1613, 0.0116, 0.335], ["F", "4c", 0.2491, 0.7368, 0.0034]], "relaxed_in": "r²SCAN+U (U = 2.5 eV on Fe)", "starting_structure": "a calculated one from the Alexandria database"}, "values": {"sites": {"K1": {"Vzz_1e21_V_per_m2": 0.23, "asymmetry": 0.92, "isotope": "39K", "quadrupole_coupling_size_MHz": 0.329, "highest_NQR_line_MHz": 0.186}, "K2": {"Vzz_1e21_V_per_m2": -0.26, "asymmetry": 0.64, "isotope": "39K", "quadrupole_coupling_size_MHz": 0.386, "highest_NQR_line_MHz": 0.206}, "Zn": {"Vzz_1e21_V_per_m2": -0.72, "asymmetry": 0.17, "Vzz_axis": "towards a neighbouring F", "isotope": "67Zn", "quadrupole_coupling_size_MHz": 2.13, "highest_NQR_line_MHz": 0.634}, "Fe": {"Vzz_1e21_V_per_m2": 18.4, "asymmetry": 0.04}, "F1": {"Vzz_1e21_V_per_m2": 7.28, "asymmetry": 0.02}, "F2": {"Vzz_1e21_V_per_m2": 8.2, "asymmetry": 0.14}, "F3": {"Vzz_1e21_V_per_m2": 8.19, "asymmetry": 0.0}, "F4": {"Vzz_1e21_V_per_m2": 8.24, "asymmetry": 0.12}, "F5": {"Vzz_1e21_V_per_m2": 7.42, "asymmetry": 0.14}}}, "ground_state": {"method": "r²SCAN+U", "program": "dft", "energy_above_hull_meV_per_atom": 2, "magnetic_order": "antiferromagnetic"}, "notes_on_the_results": {"notes": ["Where the asymmetry is near 1, Vzz's sign and axis say little.", "The remaining notes are on the crystal's structure and ground state.", "The crystal's relaxation began in space group P-3m1 with 15 atoms in the primitive cell, and didn't keep that symmetry.", "The electrons with a U may settle in several states, and this is the lowest that a search found in this cell."]}, "run_times": {"this_property": ["r²SCAN+U single point with electric field gradients (15 atoms, 240 k-points, spin-polarised): 94 s on 16 vCPUs (Intel Xeon)."]}}